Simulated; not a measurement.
{"formula": "C7H12N4O3S", "space_group": "P2_1", "property": "relaxed structure and formation energy", "method": {"name": "r²SCAN+rVV10", "program": "dft", "known_error": "On molecular and organic crystals with hydrogen in our tests, none with a Hubbard U, it put 14 formation energies 0.1 eV per atom below their measured enthalpies, and made volumes 5% too small, on average. Its competing phases and elements may have used any of our builds. Put on one zero, their energies agreed within 0.13 meV per atom in nine of ten, but about one magnetic run in fifty ended in another state."}, "notes": ["The hull is built from a list of measured and predicted phases of these elements, in the same method. Most of those were relaxed by a learned potential and then loosely by DFT, which in a few left the potential's cell as it was.", "The formation energy leaves out zero-point energy, which matters with so much hydrogen, and in our tests those of compounds rich in N–H bonds lay 0.06 to 0.19 eV per atom below their measured enthalpies.", "The cohesive energy is relative to free atoms, and not to free molecules.", "An organic compound can lie far above the hull and still keep, since its bonds change only over high barriers.", "The groups are judged by their atoms' distances, and leave out bonds to metals.", "A label such as C1 counts that element's sites, in the structure's order.", "The formation energy is relative to graphite, H₂ molecules, O₂ molecules, N₂ molecules and orthorhombic S₈.", "Our list of phases has no other structure of this formula, so none was compared.", "In a crystal of molecules, the gap in r²SCAN+rVV10 was typically 35 to 45% narrower than by G₀W₀ in our tests."], "values": {"formation_energy_eV_per_atom": -0.353, "energy_above_hull_meV_per_atom": 154, "cohesive_energy_eV_per_atom": 4.53, "band_gap_eV": 3.39, "gap_is_direct": true, "least_direct_gap_eV": 3.39, "density_g_per_cm3": 1.59, "volume_Å3_per_atom": 8.97, "magnetic_order": "none", "covalent_groups_of_non_metals_per_formula_unit": {"C7H10N4O2S": 1, "H2O": 1}, "dimensions_of_bonding": 0, "is_polar": true, "nearest_neighbours_Å": {"H–O": 0.98, "H–N": 1.01, "C–H": 1.08, "C–N": 1.33, "C–C": 1.38, "O–S": 1.45}, "neighbours": {"C1": "3 N (1 at 1.33, 1 at 1.34 and 1 at 1.35 Å)", "C2, C3, C6 and C7": "1 H at 1.08 to 1.09 Å and 2 C at 1.38 to 1.41 Å (C–C–C 120 to 121°)", "C4": "2 C at 1.39 and 1.40 Å (120° apart) and 1 S at 1.75 Å", "C5": "1 N at 1.37 Å and 2 C at 1.40 and 1.41 Å", "H1, H5 and H8": "1 N at 1.01 to 1.02 Å, facing 1 O at 2.01 to 2.13 Å (N–H···O 128 to 161°)", "H2, H3, H10 and H11": "1 C at 1.08 to 1.09 Å", "H4": "1 N at 1.01 Å, facing 1 N at 2.56 Å (N–H···N 145°)", "H6": "1 N at 1.02 Å, facing 1 O at 1.92 Å (N–H···O 178°)", "H7": "1 N at 1.01 Å, facing 1 O at 2.33 Å (N–H···O 141°)", "H9": "1 O at 0.98 Å, facing 1 N at 1.87 Å (O–H···N 165°)", "H12": "1 O at 0.98 Å, facing 1 O at 1.79 Å (O–H···O 169°)", "O1 and O3": "1 S at 1.45 to 1.47 Å", "O2": "2 H at 0.98 Å (105° apart)", "N1, N2 and N4": "2 H at 1.01 to 1.02 Å (112 to 121° apart) and 1 C at 1.33 to 1.37 Å", "N3": "1 C at 1.35 Å and 1 S at 1.60 Å (C–N–S 120°)", "S": "2 O at 1.45 and 1.47 Å, 1 N at 1.60 Å and 1 C at 1.75 Å"}, "lowest_mixture_of_other_formulas": [{"formula": "NH4CH2O2N", "space_group": "Ibam", "share_of_atoms": 0.611, "formation_energy_eV_per_atom": -0.731, "structure_is_from": "the Materials Project"}, {"formula": "C", "share_of_atoms": 0.198}, {"formula": "(NH4)2S5", "space_group": "P2_1/c", "share_of_atoms": 0.093, "formation_energy_eV_per_atom": -0.3, "structure_is_from": "the Materials Project"}, {"formula": "(NH4)2S", "space_group": "Fm-3m", "share_of_atoms": 0.068, "formation_energy_eV_per_atom": -0.377, "structure_is_from": "OQMD"}, {"formula": "C3H6N6", "space_group": "P2_1/c", "share_of_atoms": 0.031, "formation_energy_eV_per_atom": -0.23}], "energy_above_that_mixture_meV_per_atom": 154}, "structure": {"cell": {"a": 5.477, "b": 7.229, "c": 12.252, "beta": 93.09}, "sites": [["C", "2a", 0.0452, 0, 0.1341], ["C", "2a", 0.0505, 0.3187, 0.406], ["C", "2a", 0.0609, 0.2999, 0.5185], ["C", "2a", 0.2412, 0.253, 0.3459], ["C", "2a", 0.2616, 0.2125, 0.5728], ["C", "2a", 0.4397, 0.1617, 0.3985], ["C", "2a", 0.4489, 0.1415, 0.5105], ["H", "2a", 0.0736, 0.2449, 0.913], ["H", "2a", 0.0866, 0.8537, 0.435], ["H", "2a", 0.1034, 0.8866, 0.6359], ["H", "2a", 0.1206, 0.2092, 0.723], ["H", "2a", 0.2162, 0.694, 0.837], ["H", "2a", 0.2462, 0.779, 0.0887], ["H", "2a", 0.3217, 0.469, 0.8541], ["H", "2a", 0.3898, 0.0995, 0.7171], ["H", "2a", 0.3965, 0.155, 1.0115], ["H", "2a", 0.3973, 0.5709, 0.4486], ["H", "2a", 0.4134, 0.6073, 0.6481], ["H", "2a", 0.4546, 0.0695, 0.8996], ["O", "2a", 0.0381, 0.4171, 0.1755], ["O", "2a", 0.4315, 0.1877, 0.9361], ["O", "2a", 0.4864, 0.3786, 0.1878], ["N", "2a", 0.0759, 0.8245, 0.1051], ["N", "2a", 0.1791, 0.5576, 0.8449], ["N", "2a", 0.2472, 0.1068, 0.1419], ["N", "2a", 0.2786, 0.1992, 0.6844], ["S", "2a", 0.2455, 0.2995, 0.2058]], "relaxed_in": "r²SCAN+rVV10", "before_relaxation": {"source": "a measured one from the Crystallography Open Database", "space_group": "P2_1", "cell": {"a": 5.609, "b": 7.33, "c": 12.491, "beta": 93.3}, "sites": [["C", "2a", 0.0514, 0, 0.1377], ["C", "2a", 0.0611, 0.3162, 0.4044], ["C", "2a", 0.0708, 0.2966, 0.5135], ["C", "2a", 0.2448, 0.2522, 0.3449], ["C", "2a", 0.2659, 0.2108, 0.5672], ["C", "2a", 0.438, 0.1621, 0.3972], ["C", "2a", 0.4459, 0.1416, 0.5065], ["H", "2a", 0.041, 0.2621, 0.91], ["H", "2a", 0.0534, 0.8408, 0.4476], ["H", "2a", 0.0701, 0.873, 0.6302], ["H", "2a", 0.155, 0.2201, 0.712], ["H", "2a", 0.193, 0.673, 0.838], ["H", "2a", 0.225, 0.7891, 0.099], ["H", "2a", 0.285, 0.4801, 0.855], ["H", "2a", 0.386, 0.1191, 0.706], ["H", "2a", 0.406, 0.1571, 0.9964], ["H", "2a", 0.4261, 0.5802, 0.4593], ["H", "2a", 0.4393, 0.6163, 0.642], ["H", "2a", 0.449, 0.0881, 0.906], ["O", "2a", 0.0431, 0.4086, 0.1777], ["O", "2a", 0.4224, 0.1865, 0.9338], ["O", "2a", 0.4796, 0.3747, 0.1886], ["N", "2a", 0.0818, 0.8276, 0.1102], ["N", "2a", 0.1673, 0.5567, 0.8447], ["N", "2a", 0.2494, 0.1046, 0.1464], ["N", "2a", 0.2828, 0.1974, 0.6774], ["S", "2a", 0.2477, 0.2958, 0.2068]]}}, "measured": ["Measured at 291 K: a = 5.609 Å, b = 7.330 Å, c = 12.491 Å and β = 93.30° (Eccles et al., Journal of Applied Crystallography, 2011; COD 2300342). The relaxed volume is 5.5% smaller. In the measured cell, the relaxed fractional coordinates put every atom but H within 0.10 Å of its measured place, and every H within 0.27 Å. A measured place of H is often rough, above all where it was found with X-rays, which hardly see H and put it too near the atom that it is bonded to."], "notes_on_the_results": {"notes": ["DFT reaches this structure both by itself and after a learned potential has taken the relaxation's first steps. No distortion of lower symmetry was looked for, except any that an order of spins or orbitals brings, so the crystal may be unstable against one.", "Its volume ends 6% smaller than in the measured structure from which it began. The calculation leaves out thermal and zero-point expansion.", "The strongest bonds, judged by their lengths, form separate C₇H₁₀O₂N₄S and H₂O groups, and the shortest contact between those is H–O at 1.79 Å. Between atoms other than H it is O–O at 2.75 Å.", "No moments survive from a start with parallel spins.", "The band gap is direct, at Γ."]}, "run_times": {"relaxation_and_ground_state": ["The learned potential PET-MAD, first guess at the structure, which DFT may not use (54 atoms): 25 s on 4 vCPUs (Intel Xeon).", "r²SCAN+rVV10 single point, 2 runs (54 atoms, spin-polarised): 12 s (16 k-points) and 14 s (24 k-points) on 16 vCPUs (AMD EPYC).", "r²SCAN+rVV10 relaxation, 3 runs (54 atoms): from 19 s (12 k-points, 9 steps) to 28 s (16 k-points, 12 steps) on 16 vCPUs (AMD EPYC), summing to 74 s.", "r²SCAN+rVV10 single point with band energies, 2 runs (54 atoms, 24 k-points): 11 s (bands at 5 k-points) and 38 s (bands at 75 k-points) on 16 vCPUs (AMD EPYC).", "Together these used 41 vCPU-minutes."]}}